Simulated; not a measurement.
{"formula": "MgSiO3", "space_group": "R-3", "property": "the elastic constants, and the bulk, shear and Young's moduli", "method": {"name": "small strains, starting from the crystal as relaxed in BEEF-vdW", "program": "VASP 6.6.1", "run_in": "BEEF-vdW", "as_run": ["VASP strained the relaxed crystal, in BEEF-vdW."], "in_general": "The cell is strained slightly along each independent direction, its atoms are relaxed, and the elastic constants are read from the stresses, in the ground state's own method and magnetic order. The moduli are Hill's means for a dense polycrystal at 0 K. They say how a perfect crystal gives at first, and nothing of when it yields or breaks. Our DFT code, VASP or ABINIT gives the forces and stresses, and our own scripts fit the constants to them. Outside our DFT code they also relax the atoms, and they correct VASP's stress for its cutoff."}, "notes": ["VASP strained the relaxed crystal, in BEEF-vdW."], "values": {"bulk_modulus_in_GPa": 188, "shear_modulus_in_GPa": 119, "Young's_modulus_in_GPa": 296}, "structure": {"cell": {"a": 4.789, "c": 13.748}, "sites": [["Mg", "6c", 0, 0, 0.1391], ["Si", "6c", 0, 0, 0.3423], ["O", "18f", 0.011, 0.3814, 0.9266]], "relaxed_in": "BEEF-vdW", "starting_structure": "a calculated one from the Materials Project"}, "notes_on_the_results": {"notes": ["Elastic constants in GPa (atoms relaxed under strains of about 1%, x along a and y in the plane of a and b): C₁₁ = 421, C₁₂ = 133, C₁₃ = 68.8, C₃₃ = 337, C₄₄ = 93.5, C₁₄ = 16.1, C₁₅ = 27.2.", "A polycrystal, by Hill's mean: bulk modulus 188 GPa, shear modulus 119 GPa, Young's modulus 296 GPa, Poisson's ratio 0.24."]}, "run_times": {"this_calculation": ["The learned potential PET-OMat, finite-difference Hessian to precondition DFT's relaxation, 4 runs (10 atoms): 10 to 11 s each on 4 vCPUs, summing to 42 s.", "VASP, BEEF-vdW relaxation in a fixed cell for the elastic constants, 4 runs (10 atoms, 6×6×6 k-mesh): from 2.9 min to 4.8 min (both of those: 3 steps) on 16 vCPUs (AMD EPYC), summing to 15 min.", "Together these used 4.0 vCPU-hours."]}}